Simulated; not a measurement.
{"formula": "Sr2Ir5B4", "space_group": "Fmmm", "property": "orbital make-up of the electronic states", "method": {"name": "r²SCAN, with Löwdin's projections of the states", "program": "our DFT code", "known_error": "In our tests on 61 crystals, our DFT code and VASP agreed within 0.05 eV on a centre and 1 point on a share nine times in ten, but another choice of orbitals often changes a share by 10 to 60% of itself, and typically moves a centre by 0.1 eV, or by 0.3 for an early metal's d and 0.7 for a metal's p."}, "notes": ["Our DFT code projects the states on free atoms' orbitals, made orthogonal by Löwdin's method, and our own script averages over energy, so counts and shares are approximate.", "A shell's centre is the mean energy of the middle 80% of its filled states, over all its element's atoms, and its marks are the means around their 10% and 90% points. Its count includes its share of the bonds, so a formally empty shell has one too.", "Energies are from the Fermi level, and states are counted down to −12 eV, or −17 for B 2p. A shell may have gaps between its marks, so its centre is a mean and needn't be a level. Weight in a distant band can pull a mark far out, and the centre too.", "Densities of states are of both spins, and are converged to about 5%, except beside narrow peaks and in dips. Those at the Fermi level are averaged over about 0.1 eV, so beside a steep edge they take in its tail.", "The rest of the states lies in shells that aren't named, such as most elements' outer s, or in no orbital, as between the atoms. Most metals' empty p shells aren't projected on, so their neighbours' counts and shares take in part of that weight.", "The empty d shell of Sr is projected on for the shares, and not for the counts.", "The d shell of Sr is wide enough to take in part of the neighbours' states, so its weight at the Fermi level can be too high.", "These states are calculated without spin–orbit coupling, which would split Ir 5d."], "values": {"filled_shells": {"Ir 5d": {"electrons_per_atom": 8.0, "centre_eV": -3.2, "lower_mark_eV": -6.5, "upper_mark_eV": -1.0}, "B 2p": {"electrons_per_atom": 2.6, "centre_eV": -4.15, "lower_mark_eV": -6.9, "upper_mark_eV": -0.9}}, "states_at_the_fermi_level_per_eV_per_atom": 0.37, "mean_states_per_eV_per_atom_in_ranges_from_the_fermi_level": {"−1.5 to 0 eV": 0.67, "−0.3 to 0 eV": 0.43, "0 to 0.3 eV": 0.19, "0 to 1.5 eV": 0.14}, "shares_at_the_fermi_level_percent": {"Ir 5d": 47, "B 2p": 31, "Sr 4d": 9, "the rest": 12}, "states_at_the_fermi_level_per_eV_per_atom_of_its_element": {"Sr 4d": 0.18, "Ir 5d": 0.39, "B 2p": 0.32}}, "structure": {"cell": {"a": 5.563, "b": 10.104, "c": 11.3}, "sites": [["Sr", "8i", 0, 0, 0.3577], ["Ir", "4a", 0, 0, 0], ["Ir", "8e", 0.25, 0.25, 0], ["Ir", "8f", 0.25, 0.25, 0.25], ["B", "16m", 0, 0.1622, 0.1296]], "relaxed_in": "r²SCAN", "starting_structure": "a calculated one, made by putting other elements into a structure from the Materials Project or the Crystallography Open Database and relaxing it with the learned potential PET-OMat"}, "ground_state": {"method": "r²SCAN", "program": "our DFT code", "energy_above_hull_meV_per_atom": 13, "magnetic_order": "none"}, "notes_on_the_results": {"notes": ["Within 1.5 eV of the Fermi level the density of states, per eV and atom and averaged over about 0.1 eV, is highest (0.97) at −1.15 eV. Within 1.5 eV of the Fermi level it is lowest (0.073) at +0.60 eV."]}, "run_times": {"this_property": ["Our DFT code, r²SCAN single point with density of states, 2 runs (11 atoms, 8×8×8 k-mesh, 15×15×15 k-mesh for the density of states): 35 to 38 s each on 16 vCPUs (AMD EPYC).", "Of these, the runs added for the analysis of the shells (methods run: r²SCAN) used 9.3 vCPU-minutes.", "Of these, the runs added for the analysis of the Fermi level (methods run: r²SCAN) used 10 vCPU-minutes.", "A calculation may also rest on runs that weren't added for it."]}}